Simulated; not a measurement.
{"film": "amorphous In–Ga oxide (In:Ga = 2:1)", "defect": "an oxygen vacancy", "method": "Plane-wave PAW DFT in VASP 6.6.1, with the potentials In_d, Ga_d_GW, Zn, O and H, at 450 eV, in a periodic amorphous cell of about 72 metal atoms, made self-consistent at the one k-point (¼, ¼, ¼). Each run begins with a rough one in PBEsol, which in a charged cell gives a BRMIX warning, as it starts from neutral atoms. Every run is a single point at a structure that r²SCAN relaxed in our DFT code, in a cell that a learned potential had quenched. A defect's structure is a minimum from a search about one site. It needn't be the lowest there, nor its charge the stable one. The cell has one defect for about 100 O, and a uniform background cancels any charge. Its O are matched to the perfect film's by the least movement, which also names any vacant site, and a distance from the defect is from the nearest of that site and its H. r²SCAN and LAK are meta-GGAs, and HSE06 is a screened hybrid. A quadrupole coupling, as NMR sees it, is C_Q = eQV_zz/h, where V_zz is the largest principal value in size of the electric field gradient at the nucleus, with the atoms at rest and no spin. η is that tensor's asymmetry, from 0 to 1, and near 1 the sign of C_Q means little. Q is 2.85783 for ²H, −25.58 for ¹⁷O, 772 for ¹¹⁵In, 107 for ⁷¹Ga and 122 for ⁶⁷Zn, in mb (Pyykkö, Mol. Phys. 116, 1328, 2018), the last good to 8%. The cores are frozen, so their polarisation is left out. The atoms described are any H, any hydroxyl's O, the nearest metal to any H on metal and, where electrons are trapped, the nearby metal or pair of metals whose spheres gain most s electrons in r²SCAN. Beside an H, those must also match the metals that hold the electrons in our DFT code. If that leaves no O or no metal, the most changed one is added, which is that within 4 Å whose 1s level the defect moves most, up or down. In, Ga and Zn count as bonded to O within 2.65, 2.35 and 2.5 Å, and to H within 2.45, 2.2 and 2.25, and H to O within 1.3.", "film's_making": "The film is modelled by 8 cubic, periodic and stoichiometric cells of 180 atoms, with no surface and no hydrogen of their own. A learned potential cooled each from a melt, at 10 K/ps from 1,900 to 700 K, at no pressure. r²SCAN relaxed the cells to zero pressure, though a cube keeps a shear stress of about 1 GPa, and aged them: it put a vacancy (neutral, and +2) or a proton at each O, or a hydride beside each metal atom, relaxed, undid that and relaxed again, and kept any form that was over 0.04 eV lower with no O–O or metal–metal bond. A wider search can still find lower ones. A sputtered or ALD film isn't made so, and its structure may differ.", "known_errors": "Against PySCF's r²SCAN with all electrons in 11 small molecules, the gradients at In, Ga and Zn were on average 10 to 12% too small with the usual potentials, and 2 to 4% with semicore ones, which free the next s and p shells. With either they were about 4% too small at O, and 3% too large at H. In four cells of amorphous InGaZnO₄, semicore potentials raised In's by 10%, Ga's by 9% and Zn's by 4%. No value here is corrected for that. In five defects' cells with the usual potentials, a cutoff of 600 eV or four k-points moved an element's in r²SCAN by under 1% on average. No larger cell was tried, and no second code has repeated a film.", "lab_check": "Against seven measured couplings of Zn, Ga and O in crystalline oxides and hydroxides, r²SCAN's median miss was 20%, which misses our bar of 15%, LAK's 20% and HSE06's 18%. r²SCAN's were 20 to 26% too small at three Ga, 43% at the one Zn, and up to 17% too large at three O. With semicore potentials, which we tried afterwards, its median miss was 18%. We found none at In or H, or in a film.", "series": "Quadrupole couplings: oxygen vacancies in amorphous In–Ga oxide (In:Ga = 2:1)", "cell": {"name": "cell 4, site 80", "atoms_with_no_defect": "In48 Ga24 O108", "side_Å": 13.19, "film's_density_g/cm³": 6.44}, "charge": "+2", "metals_about_the_vacant_site_in_the_perfect_film": "In3", "atoms_within_4_Å_of_the_defect_or_described_below,_by_their_numbers_in_this_cell,_xyz_in_Å": "the vacant site: 0.00 0.00 0.00; In 36: 2.02 -1.02 -0.33; O 89: 1.67 0.27 1.59; O 132: 0.69 -2.30 0.77; In 7: 0.57 2.04 1.43; O 160: -1.29 2.50 0.58; O 96: 0.58 0.28 -2.84; Ga 65: -2.58 1.39 -0.12; O 112: -2.89 -0.17 0.85; O 107: -0.81 0.90 2.80; O 157: 2.89 0.75 -1.27; O 129: -2.33 1.23 -1.91; In 16: -0.30 -1.65 -2.88; Ga 53: 0.77 -0.38 3.24; O 86: 1.63 -2.15 -2.01; In 17: -2.04 -1.04 2.51; Ga 51: -0.60 -3.52 0.06; O 81: -1.29 -2.95 -1.58; O 82: 1.30 3.48 0.05; O 83: -2.04 -2.97 1.32; In 1: -0.87 1.67 -3.46; Ga 56: 2.30 0.94 -3.06", "about_this_form": ["The perfect film here is a lower form of the cell, to which the search for this defect led."], "nuclei": [{"nucleus": "¹⁷O of atom 107", "is": "the most changed O within 4 Å", "neighbours_(and_how_many_O_each_metal_has)": "Ga at 2.08 Å (5 O), In at 2.17 Å (4 O), In at 2.25 Å (5 O), In at 2.32 Å (6 O)", "from_the_defect_Å": 3.05, "in_the_perfect_film": "Ga at 1.99 Å (5 O), In at 2.09 Å (4 O), In at 2.15 Å (5 O), In at 2.65 Å (6 O)", "moved_from_there_Å": 0.32, "in_the_perfect_film_in_r²SCAN": {"C_Q_MHz": -4.95, "η": 0.62}, "C_Q_MHz": {"r²SCAN": 5.29, "LAK": 5.08, "HSE06": 5.49}, "η": {"r²SCAN": 0.77, "LAK": 0.78, "HSE06": 0.77}}, {"nucleus": "¹¹⁵In of atom 7", "is": "the most changed metal within 4 Å", "neighbours": "O at 2.09, 2.10, 2.12, 2.17 and 2.25 Å; nearest metal Ga at 3.03 Å", "from_the_defect_Å": 2.55, "in_the_perfect_film": "O at 2.09, 2.09, 2.11, 2.15 and 2.20 Å; nearest metal Ga at 3.16 Å", "moved_from_there_Å": 0.54, "in_the_perfect_film_in_r²SCAN": {"C_Q_MHz": -165, "η": 0.88}, "C_Q_MHz": {"r²SCAN": 216, "LAK": 213, "HSE06": 229}, "η": {"r²SCAN": 0.56, "LAK": 0.56, "HSE06": 0.56}}], "other_atoms_within_4_Å": {"columns": "the atom (and its neighbours), its distance from the defect in Å, C_Q in MHz in the perfect film in r²SCAN, the same here in r²SCAN, LAK and HSE06, and η here in r²SCAN", "rows": ["In 36 (5 O) 2.29 -140 244 238 257 0.57", "O 89 (In2Ga2) 2.32 -1.48 3.02 2.81 3.22 0.17", "O 132 (In2Ga, was In3Ga) 2.52 -2.80 5.37 5.04 5.58 0.06", "O 160 (In2Ga) 2.87 -3.79 4.56 4.15 4.85 0.76", "O 96 (In2Ga) 2.91 5.93 -4.93 -4.68 -5.10 0.93", "Ga 65 (4 O) 2.94 20.5 19.0 19.1 19.8 0.52", "O 112 (In2Ga) 3.02 4.65 4.39 4.04 4.62 0.52", "O 157 (InGa2) 3.24 5.29 5.77 5.31 6.03 0.58", "O 129 (In2Ga) 3.25 5.38 -5.11 -4.73 5.38 0.99", "In 16 (5 O) 3.33 306 245 241 259 0.33", "Ga 53 (5 O) 3.35 -22.0 -12.1 -12.2 -12.6 0.90", "O 86 (In2Ga) 3.36 5.80 5.95 5.57 6.19 0.77", "In 17 (6 O) 3.39 210 -340 -337 -359 0.56", "Ga 51 (5 O) 3.57 10.2 14.8 14.9 15.2 0.41", "O 81 (In2Ga) 3.58 4.85 5.09 4.66 5.37 0.28", "O 82 (In3Ga) 3.72 -3.24 3.15 2.94 3.28 0.95", "O 83 (In3Ga) 3.83 1.65 -2.24 -2.15 -2.30 0.95", "In 1 (5 O) 3.94 104 112 112 117 0.25", "Ga 56 (4 O) 3.94 -16.4 -17.2 -17.3 -18.0 0.13"]}, "run_times": ["r²SCAN ground state, with core levels and field gradients, in VASP, 2 runs (179 to 180 atoms): 457 to 803 s each on 16 vCPUs (AMD EPYC, Intel Xeon).", "LAK ground state, with core levels and field gradients, in VASP (179 atoms): 1,228 s on 16 vCPUs (AMD EPYC).", "HSE06 ground state, with core levels and field gradients, in VASP (179 atoms): 3,242 s on 16 vCPUs (AMD EPYC)."]}